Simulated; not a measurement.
{"formula": "Cs3Ag2ZnF9", "space_group": "P4/mmm", "property": "magnetic ground state among collinear orders", "method": {"name": "r²SCAN", "program": "dft", "known_error": "On oxides and halides that come out as metals without a U in our tests, it told rightly whether a magnet has a net moment or is an antiferromagnet in 25 of 44, and gave moments to 32 of 38 that have no magnetic order. Its competing phases and elements may have used any of our builds. Put on one zero, their energies agreed within 0.13 meV per atom in nine of ten, but about one magnetic run in fifty ended in another state."}, "caution": "Some of these results are doubtful; see the notes after them.", "values": {"magnetic_order": "none", "kind_of_order_is_decided_in_this_method": true, "net_moment_μB_per_formula_unit": 0.0}, "structure": {"cell": {"a": 4.329, "c": 13.267}, "sites": [["Cs", "1a", 0, 0, 0], ["Cs", "2g", 0, 0, 0.3404], ["Ag", "2h", 0.5, 0.5, 0.1719], ["Zn", "1d", 0.5, 0.5, 0.5], ["F", "1c", 0.5, 0.5, 0], ["F", "2e", 0, 0.5, 0.5], ["F", "2h", 0.5, 0.5, 0.3516], ["F", "4i", 0, 0.5, 0.1697]], "relaxed_in": "r²SCAN", "starting_structure": "a calculated one, made by putting other elements into a structure from the Materials Project or the Crystallography Open Database and relaxing it with the learned potential PET-OMat"}, "ground_state": {"method": "r²SCAN", "program": "dft", "energy_above_hull_meV_per_atom": 23}, "notes_on_the_results": {"notes": ["Weak moments appear on a coarse mesh of k-points, but the finest leaves only a net 0.15 μB in its cell of 15 atoms, which counts as a trace.", "The ground state's Fermi level lies about 0.9 eV below a gap of about 3.3 eV, with 2 holes between them for every 15 atoms.", "By the formula's charges, there are holes on its Ag or its anions, which r²SCAN may spread too far. So the real crystal may have moments or a gap, as most other salts with such holes do in our calculations."]}}